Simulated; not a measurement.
{"formula": "Ti5Ge3O", "space_group": "P6_3/mcm", "property": "thermal expansion", "method": {"name": "the quasi-harmonic approximation to first order (Grüneisen's relation), by finite displacements in r²SCAN", "program": "The DFT code for the forces and stresses, with our own scripts for the phonons and their sums", "known_error": "In our test of r²SCAN on 24 metals, mostly elements, the mean coefficient near 300 K was typically 10% from the measured one, and nine in ten were within 27%, while along an axis r²SCAN and PBEsol differed by up to 7 × 10⁻⁶/K in seven metals, and by 17 in a layered one."}, "notes": ["The phonons are frozen waves at 2 special wavevectors, in supercells of up to 36 atoms, with the crystal pulled and pushed by up to 0.8%.", "The modes and the stiffness are kept as at 0 K, so above 300 K a real crystal's coefficient usually rises further than these do.", "The full quasi-harmonic approximation, which lets the crystal soften as it swells, is no surer than the first order. Here the full approximation takes each frequency as a straight line in the strain. In our test on seven cubic crystals, a fifth to a third of its rise over the first-order value came from that simplification.", "In our test, a finer set of wavevectors typically moved the Grüneisen parameter of a group of modes by under 0.1, but by up to 0.4, and its mean frequency by up to 6%.", "The listed modes are at the volume of 0 K, and their Grüneisen parameters are for pressure from all sides. A single mode's is less sure than a group's, above all at a low frequency.", "In a metal the axes are much less sure than their mean.", "Left out are defects, melting and other changes of phase, and any anharmonicity beyond the modes' shift with strain.", "A mean coefficient is over the directions, and at one temperature unless a range is named. The bulk moduli are Reuss's bound. Those at 0 and 300 K are the static lattice's at those temperatures' volumes, so they have only the softening that comes from swelling. The modes are grouped by frequency, and their Grüneisen parameters are weighted by heat capacity. Those, the thermal pressures and any compliances are at the volume of 0 K with zero-point motion, and the mean coefficient is the thermal pressure over three times the modulus there."], "caution": "Some of these results are doubtful; see the notes after them.", "structure": {"cell": {"a": 7.499, "c": 5.211}, "sites": [["Ti", "4d", "1/3", "2/3", 0], ["Ti", "6g", 0.2352, 0, 0.25], ["Ge", "6g", 0.5956, 0, 0.25], ["O", "2b", 0, 0, 0]], "relaxed_in": "r²SCAN", "starting_structure": "a guess, made by putting other elements into another crystal's structure, and relaxing or resizing it with learned potentials"}, "values": {"mean_linear_expansion_at_300_K_1e-6_per_K": 10.1, "expansion_by_axis_at_300_K_1e-6_per_K": {"a": 7.4, "b": 7.4, "c": 15.5}, "thermal_pressure_by_axis_at_300_K_MPa_per_K": {"a": 4.3, "b": 4.3, "c": 5.5}, "compliances_at_0_K_per_TPa": {"S11 + S12": 2.64, "S13": -0.7, "S33": 3.89}, "mean_linear_expansion_by_temperature_1e-6_per_K": {"100 K": 5.0, "200 K": 8.8, "300 K": 10.1, "400 K": 10.7, "500 K": 11.0, "700 K": 11.3, "1000 K": 11.6, "1300 K": null}, "mean_linear_expansion_from_300_to_1000_K_1e-6_per_K": 11.1, "fully_quasi_harmonic_expansion_at_300_K_1e-6_per_K": 10.6, "electrons_part_of_expansion_1e-6_per_K": 0.2, "mean_gruneisen_parameter_at_300_K": 1.8, "mean_frequency_by_third_of_the_modes_cm-1": {"lowest": 146, "middle": 235, "highest": 329}, "gruneisen_parameter_by_third_of_the_modes": {"lowest": 1.8, "middle": 1.8, "highest": 1.8}, "part_of_mean_expansion_by_third_of_the_modes_1e-6_per_K": {"lowest": 3.6, "middle": 3.3, "highest": 3.0}, "thermal_pressure_at_300_K_MPa_per_K": 4.8, "zero_point_swelling_percent_of_volume": 0.56, "volume_at_300_K_Å3_per_atom": 14.26, "density_at_300_K_g_per_cm3": 6.12, "static_bulk_modulus_GPa": 161, "bulk_modulus_at_0_K_GPa": 157, "bulk_modulus_at_300_K_GPa": 154, "heat_capacity_at_constant_pressure_at_300_K_J_per_K_mol_atoms": 23.0, "specific_heat_at_300_K_J_per_g_K": 0.437, "electrons_part_of_heat_capacity_J_per_K_mol_atoms": 0.4, "calculated_wavevectors": [{"at": "M", "percent_of_zone": 50.0, "modes_as_cm-1_and_gruneisen_parameter": [[83, 2.2], [94, 1.3], [100, 1.8], [108, 1.6], [110, 1.4], [129, 1.5], [139, 1.7], [144, 1.3], [149, 1.6], [150, 1.7], [152, 1.4], [162, 2.2], [162, 1.6], [166, 1.5], [174, 1.4], [176, 2.77], [183, 2.64], [192, 1.77], [201, 1.63], [201, 2.78], [203, 2.61], [204, 1.41], [211, 1.37], [222, 1.53], [222, 2.14], [231, 1.59], [233, 1.76], [236, 1.57], [236, 2.03], [239, 2.08], [251, 1.93], [263, 1.72], [266, 1.58], [269, 1.75], [277, 1.6], [278, 1.53], [282, 2.19], [282, 1.66], [282, 1.71], [285, 1.71], [285, 1.76], [292, 1.69], [294, 2.63], [305, 1.75], [307, 1.54], [321, 1.67], [321, 1.91], [325, 1.66], [333, 1.62], [381, 1.6], [382, 1.72], [385, 1.73], [386, 1.9], [508, 1.68]]}, {"at": "L", "percent_of_zone": 50.0, "modes_as_cm-1_and_gruneisen_parameter": [[119, 1.6], [119, 1.6], [126, 1.5], [126, 1.5], [131, 1.6], [131, 1.6], [147, 2.1], [147, 2.1], [152, 2.1], [152, 2.1], [161, 1.4], [161, 1.4], [167, 2.6], [167, 2.6], [169, 2.5], [169, 2.5], [174, 1.99], [174, 1.99], [190, 1.72], [190, 1.72], [190, 1.94], [190, 1.94], [207, 1.95], [207, 1.95], [208, 1.49], [208, 1.49], [229, 1.88], [229, 1.88], [257, 1.58], [257, 1.58], [264, 1.81], [264, 1.81], [277, 1.72], [277, 1.72], [281, 1.68], [281, 1.68], [287, 1.69], [287, 1.69], [287, 1.57], [287, 1.57], [294, 1.74], [294, 1.74], [312, 1.69], [312, 1.69], [321, 1.63], [321, 1.63], [325, 1.61], [325, 1.61], [354, 1.94], [354, 1.94], [354, 1.92], [354, 1.92], [414, 2.02], [414, 2.02]]}]}, "ground_state": {"method": "r²SCAN", "program": "dft", "energy_above_hull_meV_per_atom": 0, "magnetic_order": "none"}, "notes_on_the_results": {"notes": ["The wavevectors were chosen by the learned potentials PET-OMAD and PET-MAD, which give 10.7 and 13.4 × 10⁻⁶/K for the mean coefficient at 300 K, on structures that the potentials relaxed and DFT didn't. In our tests such a set typically missed a denser one's mean coefficient by 1%, and one time in ten by 4%, and an axis by three times as much.", "By 1300 K its length along an axis has changed by over 1.7%, beyond which this first-order theory isn't trusted. At face value, and if the crystal stays solid, its mean coefficient is 11.8 × 10⁻⁶/K at 1300 K, which isn't counted as a result.", "No mode at these wavevectors has a negative Grüneisen parameter.", "In DFT the crystal has no imaginary mode at the wavevectors that were calculated for these numbers, near the volume that zero-point motion gives it. The electrons are smeared by 0.25 eV, which can hide an instability that comes from states near the Fermi level. The crystal is stable throughout the zone in the learned potentials PET-OMAD, PET-MAD and PET-OMat, on structures that the potentials relaxed and DFT didn't.", "A separate calculation of its harmonic spectrum, by frozen waves, found no imaginary mode at its own wavevectors."]}, "run_times": {"this_property": ["The learned potential PET-OMAD, relaxation, and quasi-harmonic phonons in supercells (18-atom unit cell): 2.3 min on 4 vCPUs (AMD EPYC).", "The learned potential PET-MAD, relaxation, and quasi-harmonic phonons in supercells (18-atom unit cell): 3.1 min on 4 vCPUs (AMD EPYC).", "The learned potential PET-OMat, relaxation, and quasi-harmonic phonons in supercells (18-atom unit cell): 2.2 min on 4 vCPUs (AMD EPYC).", "r²SCAN single point, 14 runs (18 atoms, 175 k-points): 18 to 34 s each on 4 vCPUs (Intel Xeon), summing to 6.2 min.", "r²SCAN single point, 72 runs (36 atoms, 60 k-points): 35 s to 3.0 min each on 16 vCPUs, summing to 91 min.", "Together these used 25 vCPU-hours."]}}